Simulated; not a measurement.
{"formula": "Rb2KScF6", "space_group": "P2_1/c", "property": "refractive index and optical absorption", "method": {"name": "r²SCAN by independent particles, moved to HSE06's gap, without excitons, local fields, phonons or spin–orbit coupling", "program": "dft", "known_error": "In our tests on 54 crystals with direct gaps over 1.2 eV, it missed the refractive index measured below the gap by 3% on average, while Abbe numbers were about a quarter too high, and absorption near the edge was often only half the measured."}, "notes": ["The onsets rest on HSE06's gap, which is too narrow in such halides, and leave out excitons, which lower a real edge and so take back part of that error. In our tests on five, that gap lay from 1.5 eV under the measured edge of absorption to 0.3 above it.", "The remaining notes are on the crystal's structure and ground state.", "The gap of a halide in r²SCAN is typically 25 to 35% too narrow, by our tests."], "values": {"refractive_index_at_long_wavelengths": 1.44, "electronic_permittivity": 2.07, "refractive_index_at_589_nm": 1.45, "birefringence_at_long_wavelengths": 0.001, "birefringence_at_589_nm": 0.001, "abbe_number": 90, "onset_of_direct_absorption_at_1_per_μm_eV": 9.09, "onset_above_band_gap_eV": 0.19, "onset_of_direct_absorption_at_10_per_μm_eV": 9.44, "direct_absorption_at_589_nm_per_μm": 0, "efficiency_of_an_ideal_solar_cell_0.5_μm_thick_by_direct_absorption_percent": 0.0}, "structure": {"cell": {"a": 6.345, "b": 6.39, "c": 10.987, "beta": 125.09}, "sites": [["Rb", "4e", 0.2567, 0.0318, 0.7501], ["K", "2a", 0, 0, 0], ["Sc", "2d", 0.5, 0, 0.5], ["F", "4e", 0.2155, 0.0193, 0.2808], ["F", "4e", 0.2785, 0.6863, 0.0318], ["F", "4e", 0.355, 0.2457, 0.0375]], "relaxed_in": "r²SCAN", "starting_structure": "a measured one from the Crystallography Open Database"}, "ground_state": {"method": "r²SCAN", "program": "dft", "energy_above_hull_meV_per_atom": 0, "magnetic_order": "none"}, "notes_on_the_results": {"notes": ["Every transition is moved up by 1.29 eV, which makes the least direct gap 8.91 eV, as in HSE06. That is also its band gap, to within 0.02 eV.", "The transition across r²SCAN's least direct gap, at Γ, is forbidden or nearly so: its Kane energy 2|p|²/m is under 0.01 eV. The first transition at that point whose mean Kane energy is 1 eV or more lies 0.16 eV higher.", "The polarisations' onsets lie close together: their spread, from where one reaches 1 per μm to where all do, is 0.01 eV.", "Up to 16 eV, the mean ε₂, smoothed, has peaks of 3.9 at 9.7 eV, 0.93 at 10.3 eV, 2.4 at 11.6 eV and 2.7 at 12.3 eV."]}, "run_times": {"this_property": ["HSE06 single point with band energies (20 atoms, 18 k-points, bands at 7 k-points): 39 s on 16 vCPUs (AMD EPYC).", "r²SCAN single point with independent-particle optics, 2 runs (20 atoms, 54 k-points): 28 s (1 k-point for the optics, 67 empty bands) and 10 min (99 empty bands) on 4 vCPUs (AMD EPYC).", "Together these used 54 vCPU-minutes."]}}